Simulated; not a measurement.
{"formula": "SrAgSn", "space_group": "Pnma", "property": "plasma frequency and Fermi velocity", "method": {"name": "r²SCAN", "program": "The DFT code and BoltzTraP2 26.3.1", "known_error": "In our tests on 28 metals, its plasma frequencies missed the measured ones by 13% in the median and were mostly too high, most of all in the magnets Fe and FeSn, at 1.7 and 2.6 times the measured."}, "notes": ["BoltzTraP2 interpolated the bands from 780 irreducible k-points. The sums over the Fermi surface are at 300 K, without spin–orbit coupling. The plasma frequency is Drude's, unscreened. All electrons are taken to have one mean free path λ, which isn't calculated. Correlations that make electrons heavier are left out."], "caution": "The crystal's structure or ground state is in some doubt; see the notes after the results.", "structure": {"cell": {"a": 7.957, "b": 4.891, "c": 8.384}, "sites": [["Sr", "4c", 0.0046, 0.25, 0.2036], ["Ag", "4c", 0.3119, 0.25, 0.9172], ["Sn", "4c", 0.1944, 0.25, 0.5892]], "relaxed_in": "r²SCAN", "starting_structure": "a calculated one from the Open Quantum Materials Database"}, "values": {"plasma_frequency_eV": 3.3, "rms_fermi_velocity_1e5_m_per_s": 4.56, "resistivity_times_mean_free_path_1e-16_ohm_m2": 22.1, "lowest_plasma_frequency_eV": 2.5, "highest_plasma_frequency_eV": 4.07, "resistivity_times_mean_free_path_along_best_axis_1e-16_ohm_m2": 14.5, "resistivity_times_mean_free_path_along_worst_axis_1e-16_ohm_m2": 34.7}, "ground_state": {"method": "r²SCAN", "program": "dft", "energy_above_hull_meV_per_atom": 33, "magnetic_order": "none"}, "notes_on_the_results": {"notes": ["The plasma frequency is 4.07 eV along b, 3.13 along c and 2.50 along a, with a root mean square of 3.30. On their own k-mesh, these sums have 0.54 states per eV and atom at the Fermi level.", "The resistivity times λ is 14.5 × 10⁻¹⁶ Ω m² along b, 26.1 along c and 34.7 along a, with a harmonic mean of 22.1.", "The remaining notes are on the crystal's structure and ground state.", "The crystal lies 33 meV per atom above another structure of this formula, one built by analogy with a form of EuAgSn, in space group Imm2."]}, "run_times": {"this_property": ["r²SCAN single point with band energies, 7 runs (12 atoms, 144 k-points): from 16 s (bands at 52 k-points) to 55 s (bands at 780 k-points) on 16 vCPUs (Intel Xeon), summing to 3.6 min.", "BoltzTraP2, band interpolation and Boltzmann transport, 4 runs (12 atoms, 6 bands): from 4 s (52 irreducible k-points) to 8 s (780 irreducible k-points) on 4 vCPUs (AMD EPYC), summing to 22 s.", "Together these used 59 vCPU-minutes."]}}